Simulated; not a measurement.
{"formula": "Cs3Ag2YF9", "space_group": "P-3m1", "property": "electric field gradients and quadrupole couplings", "method": {"name": "r²SCAN", "program": "dft", "known_error": "In our tests on 74 crystals, none a known magnet or with a U, 83 quadrupole couplings lay typically 10% from the measured ones, but small ones can be far off, and in four salts with nearly degenerate d orbitals Fe's Mössbauer splittings were mostly 1.6 to 3 times too large."}, "notes": ["The gradients are for atoms at rest. Vzz is the tensor's principal value of largest size. A coupling is the size of eQVzz/h, for the isotope's tabulated quadrupole moment Q (Stone, IAEA, INDC(NDS)-0833, 2021). A site's number counts its element's sites in the structure's order.", "The gradients are those of the magnetic state, whose order, uneven filling of the orbitals or slight distortion can give a site a gradient or an asymmetry that the structure's symmetry forbids. Where it makes a site's atoms differ, the largest is given. An NQR line leaves out the hyperfine field of that order, which would split it.", "The remaining notes are on the crystal's structure and ground state.", "Without a U, r²SCAN can turn an insulating oxide or halide with moments into a metal.", "r²SCAN can give a metal moments that are too large, or that the real one lacks, and can choose the wrong order."], "caution": "Some of these results are doubtful; see the notes after them.", "structure": {"cell": {"a": 6.396, "c": 7.928}, "sites": [["Cs", "1a", 0, 0, 0], ["Cs", "2d", "1/3", "2/3", 0.31], ["Ag", "2d", "1/3", "2/3", 0.8365], ["Y", "1b", 0, 0, 0.5], ["F", "3e", 0.5, 0, 0], ["F", "6i", 0.1599, 0.8401, 0.658]], "relaxed_in": "r²SCAN", "starting_structure": "a calculated one from the Alexandria database"}, "values": {"sites": {"Cs1": {"Vzz_1e21_V_per_m2": 4.16, "asymmetry": 0.0, "Vzz_axis": "along c", "isotope": "133Cs", "quadrupole_coupling_size_MHz": 0.345, "highest_NQR_line_MHz": 0.074}, "Cs2": {"Vzz_1e21_V_per_m2": -1.64, "asymmetry": 0.0, "Vzz_axis": "along c", "isotope": "133Cs", "quadrupole_coupling_size_MHz": 0.136, "highest_NQR_line_MHz": 0.029}, "Ag": {"Vzz_1e21_V_per_m2": -0.35, "asymmetry": 0.0}, "Y": {"Vzz_1e21_V_per_m2": -0.03}, "F1": {"Vzz_1e21_V_per_m2": 12.2, "asymmetry": 0.01}, "F2": {"Vzz_1e21_V_per_m2": 3.73, "asymmetry": 0.02}}}, "ground_state": {"method": "r²SCAN", "program": "dft", "energy_above_hull_meV_per_atom": 11, "magnetic_order": "ferromagnetic", "kind_of_order_is_decided_in_this_method": false}, "notes_on_the_results": {"notes": ["At Ag, Y, F1 and F2, a coarser mesh of k-points may change the gradient by up to a quarter, or by 0.04 × 10²¹ V/m² where it is small.", "At Y the asymmetry comes out as 0.00. Only Vzz is given as a value, and it shows only that the gradient is near zero, since in a metal so small a one may be mostly the k-mesh's noise.", "The remaining notes are on the crystal's structure and ground state.", "The magnetic order is undecided, since the lowest states are too close to rank with confidence.", "The Ag ions lie on a symmetry axis and, by a rough count from the net moment, may have their d level partly filled. Uniform strains that split it led to no clearly lower state, but no run started from a Jahn–Teller distortion that alternates from ion to ion. So r²SCAN could have missed a gap that needs such a distortion, or an order of the orbitals or charges.", "The ground state's Fermi level lies about 0.2 eV below a gap of about 3.5 eV, with 1 hole between them for every 15 atoms."]}, "run_times": {"this_property": ["r²SCAN single point with electric field gradients, 2 runs (15 atoms, spin-polarised): 35 s (448 k-points) and 52 s (800 k-points) on 16 vCPUs (Intel Xeon)."]}}